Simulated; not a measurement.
{"step": "CCHC(O)CHCC* → CCCHCO* + CHC*", "face": "Mo(110)", "about": "Part of a network of reactions for the thermal atomic layer deposition of Mo on itself. The slab was cut from the crystal at rev-vdW-DF2's lattice (a = 3.149 Å), and is 6.7 Å thick, with its lowest 50% of atoms held. In rev-vdW-DF2's tests of this slab with Cl, CO and an adatom, a finer k-mesh than the energies' moved an energy of adsorption by up to 0.03 eV (1.5%), a wider cell (where the site was the same) by 0.02 eV (0.8%), and more held layers by 0.02 eV (0.9%), where the percentages are of those energies' mean size. ", "method": "Plane-wave PAW DFT in our DFT code. rev-vdW-DF2 made the structures and vibrations, from starts that learned potentials proposed, and r²SCAN+rVV10, optB88-vdW and RPBE are single points on those structures. optB88-vdW is close kin to rev-vdW-DF2, so their agreement shows little, and RPBE has no dispersion, so it binds large fragments too weakly. A star marks what is adsorbed. Each fragment is alone in its cell on a clean face, where a film that grows is crowded and rough. Energies are electronic, with no zero-point energy unless they say so. The slab is Mo64, with its lowest 32 atoms held, in a cell of 1.12 nm² by 22.5 Å, with a dipole correction. Its k-mesh is 2×2 shifted for structures and 3×3 for energies, which are extrapolated from a Gaussian smearing of 0.2 eV. Each energy had a search for lower electronic states. rev-vdW-DF2's also tested for a magnet, and the other methods have spin only where it found one. Wavenumbers are with the slab held still, so by the reduced mass the stretch of a bond to one of its atoms is too low, by up to about half where that atom is much the lighter. Reactants and products are each at their lowest found, and apart, from runs that aren't among those timed here. Atoms count as bonded within 1.22 times the sum of their covalent radii plus 0.1 Å, and hollows of different stacking aren't told apart.", "search": "The learned potential PET-MAD began 18 scans and 40 guesses with the bonds half made, and refined the lowest, which it also tried at 24 other places. Another learned potential climbed from 32 copies of the lowest tops. DFT tried 2 of the lowest paths, and a lower one may exist. Moves between sites and conformers are taken to be faster than the step. One calculator jumped between all these structures, which is the likely cause of any warning on its trajectory's energy.", "known_errors": ["Against 15 barriers of small molecules on Ru, Rh, Ir and NiAl, derived from measurements (three are those of functionals that match molecular beams, one of them RPBE), the mean absolute error was 0.41 eV (46% of the mean size) in rev-vdW-DF2, 0.50 (55%) in r²SCAN+rVV10, 0.35 (39%) in optB88-vdW and 0.16 (18%) in RPBE. On average rev-vdW-DF2 put the 7 from the gas 0.56 eV (77%) too low, the 5 splittings on the surface 0.29 eV (31%) too low and the 3 recombinations 0.28 eV (22%) too high. In rev-vdW-DF2, 29 differences between them of over 0.2 eV (0.87 on average) were 58% off, and 86% had the right sign. So rev-vdW-DF2 missed our pass mark (0.2 eV and 25%, with differences under 50% off and 85% right in sign). RPBE met it. Trends between faces are barely tested. No measured case had a halogen, a precursor or a large ligand, or was on Mo or a silicide.", "A random 162 steps were searched again on PET-MAD alone, about three times as hard and from another seed. In rev-vdW-DF2 its top was over 0.1 eV lower (about 14% of a typical barrier) in 24, and that much higher in 11. Only 10 of the lower ones were converged saddles that lead to the products, and those were at most 0.5 eV lower.", "As a test of the program alone, VASP made r²SCAN+rVV10 single points on the same structures for 1099 steps of smaller fragments without spin. Its barriers differed from our DFT code's by a mean 0.004 eV (0.6% of their mean size), and by at most 0.03."], "outcome": "The top is a saddle that was converged on DFT's forces, with a negative curvature along its mode. DFT relaxations from its two sides gave the structures before and after it. Those could stop at 0.05 eV/Å, so either may be a shelf and no true minimum.", "top_above_the_reactants_eV": {"rev-vdW-DF2": 1.08, "r²SCAN+rVV10": 1.11, "optB88-vdW": 1.12, "RPBE": 1.1, "range": "0.04 eV, 4% of their mean size (0.04 eV without RPBE)"}, "reaction_energy_eV": {"rev-vdW-DF2": -0.42, "r²SCAN+rVV10": -0.47, "optB88-vdW": -0.39, "RPBE": -0.52, "range": "0.13 eV, 29% of their mean size (0.08 eV without RPBE)", "signs": "agree"}, "rates": {"about": "By transition-state theory, at kT/h over the highest in free energy of the top and the two sides, with no tunnelling, diffusion or count of equivalent paths. Where two fragments meet, a constant is per site, and is to be multiplied by both coverages. The adsorbate's atoms vibrate harmonically on a rigid slab, with imaginary modes and those under 50 cm⁻¹ raised to that, which understates the entropy of what is loosely bound.", "°C": [200, 300, 400], "forward": {"rev-vdW-DF2_zero_point_change_to_the_top_eV": -0.09, "rev-vdW-DF2_prefactor_over_the_top_at_300_°C_per_s": "1.1e+13", "log10_rate_constant_per_s": {"rev-vdW-DF2": [2.4, 4.4, 5.7], "r²SCAN+rVV10": [2.1, 4.1, 5.5], "optB88-vdW": [2.0, 4.0, 5.4], "RPBE": [2.2, 4.1, 5.5], "range": [0.4, 0.4, 0.3], "range_without_RPBE": [0.4, 0.4, 0.3]}}, "backward": {"rev-vdW-DF2_zero_point_change_to_the_top_eV": -0.01, "rev-vdW-DF2_prefactor_over_the_top_at_300_°C_per_s": "4.8e+12", "log10_rate_constant_per_s": {"rev-vdW-DF2": [-3.1, -0.4, 1.6], "r²SCAN+rVV10": [-4.0, -1.1, 1.0], "optB88-vdW": [-3.3, -0.5, 1.5], "RPBE": [-4.5, -1.5, 0.6], "range": [1.4, 1.1, 1.0], "range_without_RPBE": [0.9, 0.7, 0.6]}}}, "in_rev-vdW-DF2": {"apart": {"CCHC(O)CHCC*": "C to 3 Mo (×3); C to 1 Mo (×3); O to 2 Mo", "CHC*": "C to 3 Mo (×2)", "CCCHCO*": "C to 3 Mo (×3); C to 1 Mo; O to 2 Mo"}, "along_the_path": {"before": {"eV_against_the_top_on_the_structures_mesh": -0.86, "parting_C5–C7_Å": 1.46, "bonded": "C to 3 Mo (×3); C to 2 Mo (×2); C to 1 Mo; O to 2 Mo"}, "top": {"eV_against_the_top_on_the_structures_mesh": 0.0, "parting_C5–C7_Å": 2.0, "bonded": "C to 3 Mo (×4); C to 1 Mo; O to 2 Mo; C to 2 Mo"}, "after": {"eV_against_the_top_on_the_structures_mesh": -0.47, "parting_C5–C7_Å": 2.6, "bonded": "C to 3 Mo (×5); C to 1 Mo; O to 2 Mo"}}, "at_the_top": {"bonds_to_the_slab_Å": {"C1–Mo(s)": [2.01, 2.16, 2.24], "C2–Mo(s)": [2.22, 2.29, 2.36], "C3–Mo(s)": [2.44], "C5–Mo(s)": [2.11, 2.44, 2.63], "O6–Mo(s)": [2.2, 2.21], "C7–Mo(s)": [2.27, 2.3], "C9–Mo(s)": [2.04, 2.17, 2.21]}, "own_bonds_Å": {"C1–C2": 1.39, "C2–C3": 1.44, "C3–H4": 1.1, "C3–C5": 1.45, "C5–O6": 1.35, "C7–H8": 1.1, "C7–C9": 1.41}, "bader_charge_e": -3.23, "bader_charges_e": {"C1": -0.77, "C2": -0.49, "C3": -0.13, "H4": 0.07, "C5": 0.27, "O6": -1.1, "C7": -0.37, "H8": 0.07, "C9": -0.8}, "work_function_eV": {"clean": 4.84, "with_it": 4.71}, "d_band_centre_of_the_bonded_atoms_when_clean_eV": -0.21, "largest_move_of_a_slab_atom_Å": 0.22, "wavenumbers_cm-1": "379i 194 239 292 333 339 370 391 398 407 458 484 495 533 560 607 703 778 1002 1020 1023 1153 1182 1289 1361 2992 2997", "structure_Å": "C1 0.00 0.00 1.40; C2 1.03 -0.91 1.64; C3 0.94 -2.22 2.22; H4 0.33 -2.47 3.09; C5 2.00 -3.05 1.66; O6 2.07 -4.39 1.80; C7 3.91 -2.46 1.78; H8 3.91 -1.97 2.77; C9 4.79 -3.48 1.37; Mo(s) -1.29 0.82 0.09; Mo(s) -0.36 -1.84 0.19; Mo(s) 1.57 0.67 0.08; Mo(s) 2.54 -1.78 0.06; Mo(s) 0.67 -4.36 0.09; Mo(s) 3.40 -4.61 0.07; Mo(s) 5.21 -1.82 0.03; Mo(s) 6.12 -4.44 0.15"}}, "run_times": ["a search for a fragment's poses with the learned potential PET-MAD (73 atoms): 461 s on 16 vCPUs (AMD EPYC).", "a search for a step's saddles with the learned potential PET-MAD (73 atoms): 218 s on 16 vCPUs (AMD EPYC).", "rev-vdW-DF2 search for a saddle and its ends in our DFT code, with the learned potential PET-MAD choosing the steps (73 atoms): 430 s on 16 vCPUs (AMD EPYC).", "rev-vdW-DF2 relaxation of a slab in our DFT code (64 atoms): 29 s on 16 vCPUs (AMD EPYC).", "rev-vdW-DF2 single point on a slab in our DFT code, with a search for lower electronic states, 3 runs (64 to 73 atoms): 19 to 257 s each on 16 vCPUs (AMD EPYC).", "r²SCAN+rVV10 single point on a slab in our DFT code, with a search for lower electronic states, 2 runs (64 to 73 atoms): 123 to 249 s each on 16 vCPUs (AMD EPYC, Intel Xeon).", "optB88-vdW single point on a slab in our DFT code, with a search for lower electronic states, 2 runs (64 to 73 atoms): 37 to 53 s each on 16 vCPUs (AMD EPYC).", "RPBE single point on a slab in our DFT code, with a search for lower electronic states, 2 runs (64 to 73 atoms): 32 to 42 s each on 16 vCPUs (AMD EPYC).", "searches for saddles and their ends with a learned potential, and not DFT (73 atoms): 16 s on one shared H100.", "rev-vdW-DF2 force constants of an adsorbate by finite differences in our DFT code, 2 runs (73 atoms): 401 to 816 s each on 16 vCPUs (AMD EPYC)."]}